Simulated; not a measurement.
{"formula": "C10H18FNO3", "space_group": "P2_1", "property": "refractive index and optical absorption", "method": {"name": "r²SCAN+rVV10 by independent particles, moved to HSE06's gap, without excitons, local fields, phonons or spin–orbit coupling", "program": "dft", "known_error": "In our tests on three crystals of molecules or rare-gas atoms the refractive index was 6 to 9% too high, partly because their relaxed cells are denser than the measured ones."}, "notes": ["The onsets rest on HSE06's gap, which is too narrow in such crystals, and leave out excitons, which lower a real edge and so take back much of that error, or reverse it. In our two tests, that gap lay 0.3 and 0.4 eV above the measured edge of absorption.", "Coordinates of k are in the reciprocal axes of the conventional cell.", "The remaining notes are on the crystal's structure and ground state.", "In a crystal of molecules, the gap in r²SCAN+rVV10 was typically 35 to 45% narrower than by G₀W₀ in our tests."], "values": {"refractive_index_at_long_wavelengths": 1.56, "electronic_permittivity": 2.44, "refractive_index_at_589_nm": 1.57, "refractive_index_at_589_nm_by_polarisation": {"along b": 1.54, "at 9° from c": 1.57, "nearly perpendicular to the bc plane": 1.61}, "birefringence_at_long_wavelengths": 0.069, "birefringence_at_589_nm": 0.075, "abbe_number": 65, "onset_of_direct_absorption_at_1_per_μm_eV": 6.64, "onset_above_band_gap_eV": 0.1, "onset_of_direct_absorption_at_10_per_μm_eV": 6.87, "direct_absorption_at_589_nm_per_μm": 0, "efficiency_of_an_ideal_solar_cell_0.5_μm_thick_by_direct_absorption_percent": 0.0}, "structure": {"cell": {"a": 7.69, "b": 8.58, "c": 8.249, "beta": 96.82}, "sites": [["C", "2a", 0.0668, 0, 0.2338], ["C", "2a", 0.1188, 0.4335, 0.0171], ["C", "2a", 0.1421, 0.1169, 0.6583], ["C", "2a", 0.2012, 0.5698, 0.1169], ["C", "2a", 0.2123, 0.0965, 0.4953], ["C", "2a", 0.2571, 0.5145, 0.7784], ["C", "2a", 0.2543, 0.2534, 0.4248], ["C", "2a", 0.3487, 0.6481, 0.8739], ["C", "2a", 0.3677, 0.9861, 0.5119], ["C", "2a", 0.3726, 0.6197, 0.0572], ["H", "2a", -0.008, 0.4025, 0.0534], ["H", "2a", 0.0304, 0.1962, 0.6453], ["H", "2a", 0.1019, 0.0047, 0.7033], ["H", "2a", 0.11, 0.6682, 0.1057], ["H", "2a", 0.1386, 0.3282, 0.4146], ["H", "2a", 0.2044, 0.3307, 0.0318], ["H", "2a", 0.2253, 0.5391, 0.2461], ["H", "2a", 0.2443, 0.1648, 0.7475], ["H", "2a", 0.2283, 0.5464, 0.6506], ["H", "2a", 0.2995, 0.2407, 0.3052], ["H", "2a", 0.329, 0.8717, 0.5532], ["H", "2a", 0.3445, 0.4135, 0.7887], ["H", "2a", 0.3575, 0.3087, 0.507], ["H", "2a", 0.3526, 0.8318, 0.1398], ["H", "2a", 0.422, 0.9731, 0.3968], ["H", "2a", 0.468, 0.0334, 0.6037], ["H", "2a", 0.47, 0.5261, 0.0796], ["H", "2a", 0.475, 0.6727, 0.8308], ["O", "2a", 0.0614, 0.0276, 0.3932], ["O", "2a", 0.2015, 0.993, 0.1669], ["O", "2a", 0.4442, 0.7525, 0.1425], ["N", "2a", 0.0956, 0.4747, 0.8447], ["F", "2a", 0.2451, 0.7832, 0.8436]], "relaxed_in": "r²SCAN+rVV10", "starting_structure": "a measured one from the Crystallography Open Database"}, "ground_state": {"method": "r²SCAN+rVV10", "program": "dft", "energy_above_hull_meV_per_atom": 154, "magnetic_order": "none"}, "notes_on_the_results": {"notes": ["Every transition is moved up by 1.09 eV, which makes the least direct gap 6.64 eV, as in HSE06. The band gap in HSE06 is 6.54 eV, and without phonons nothing is absorbed between the two.", "The transition across r²SCAN+rVV10's least direct gap, at a point near k = (0.09, 0, 0.05), is weak: its Kane energy 2|p|²/m is 0.58 eV, as a mean over polarisations. The first transition at that point whose mean Kane energy is 1 eV or more lies 0.59 eV higher.", "Some polarisation reaches 1 per μm at 6.64 eV, and at 7.07 eV all of them do, a spread of 0.43 eV. The first polarisation lies at 22° from a and the last at 17° from c, 88° apart.", "Up to 14 eV, the mean ε₂, smoothed by 0.1 eV, has peaks of 1.7 at 7.2 eV and 0.95 at 8.5 eV.", "The remaining notes are on the crystal's structure and ground state.", "Its volume ends 5% smaller than in the measured structure from which it began. The calculation leaves out thermal and zero-point expansion."]}, "run_times": {"this_property": ["HSE06 single point with band energies (66 atoms, 12 k-points, bands at 7 k-points): 51 s on 16 vCPUs (AMD EPYC).", "r²SCAN+rVV10 single point with independent-particle optics (66 atoms, 36 k-points, 239 bands, k·p interpolation between the k-points): 57 s on 16 vCPUs (AMD EPYC).", "r²SCAN+rVV10 single point with independent-particle optics (66 atoms, 36 k-points, 1 k-point for the optics, 107 empty bands): 48 s on 16 vCPUs (AMD EPYC).", "Together these used 42 vCPU-minutes."]}}